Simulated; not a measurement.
{"formula": "Rb2ScPuTe4", "space_group": "P2/m", "property": "band gap", "method": {"name": "HSE06, without phonons or spin–orbit coupling", "program": "dft", "known_error": "We have no test on such magnets, and in our tests on four magnetic dioxides of actinides HSE06 missed the measured gap by 0.3 eV on average."}, "notes": ["Whether the gap is direct is judged in the zone of the magnetic cell, which is twice as large as the crystal's primitive cell and folds its bands.", "Spin–orbit coupling, which is left out, splits a partly filled f shell, and may change this gap markedly.", "The remaining notes are on the crystal's structure and ground state.", "A partly filled 5f shell has several states in r²SCAN, and a calculation can end in one that is up to 0.1 eV per atom above the lowest, with another gap and another ranking of the magnetic orders.", "r²SCAN+rVV10 can choose the wrong magnetic order, or give one to a crystal that really has none."], "caution": "The crystal's structure or ground state is in some doubt; see the notes after the results.", "values": {"band_gap_eV": 1.7, "gap_type": "direct", "least_direct_gap_eV": 1.7, "band_gap_with_spin_orbit_eV": null}, "structure": {"cell": {"a": 7.781, "b": 4.438, "c": 8.755, "beta": 106.86}, "sites": [["Rb", "1a", 0, 0, 0], ["Rb", "1e", 0.5, 0.5, 0], ["Sc", "1f", 0, 0.5, 0.5], ["Pu", "1g", 0.5, 0, 0.5], ["Te", "2m", 0.2167, 0, 0.6937], ["Te", "2n", 0.2503, 0.5, 0.2997]], "relaxed_in": "r²SCAN+rVV10", "starting_structure": "a calculated one from the Alexandria database"}, "ground_state": {"method": "r²SCAN+rVV10", "program": "dft", "energy_above_hull_meV_per_atom": 12, "band_gap_eV": 0.7, "band_gap_with_spin_orbit_eV": 0.64, "magnetic_order": "antiferromagnetic"}, "notes_on_the_results": {"notes": ["HSE06 with spin–orbit coupling isn't set up here for magnets. The change that the coupling makes in r²SCAN+rVV10 would leave a gap of 1.64 eV, but what it does to this partly filled shell there needn't hold in HSE06.", "The remaining notes are on the crystal's structure and ground state.", "The ground state's moments on plutonium are the spins alone, without the orbital moments that spin–orbit coupling brings. The real moments on plutonium, and their order, may be quite different, or they may vanish."]}, "run_times": {"this_property": ["HSE06 single point with band energies, 2 runs (16 atoms, 18 k-points, bands at 7 k-points, spin-polarised): 8.9 to 13 min each on 32 vCPUs (Intel Xeon).", "PBEsol+U single point, 2 runs (16 atoms, 6 k-points, spin-polarised): 16 to 43 s each on 4 vCPUs (Intel Xeon).", "PBEsol+U search for the lowest filling of the orbitals (16 atoms, 6 k-points, spin-polarised, light settings): 3.5 min on 4 vCPUs (Intel Xeon).", "Together these used 12 vCPU-hours."]}}